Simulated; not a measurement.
{"title": "Selective deposition: binding and first reactions of Mo(PhEt)₂ [bis(ethylbenzene)molybdenum] on amorphous SiO₂ with 4.1 OH per nm²", "notation": "A star marks what is bound to the surface. ·H marks a molecule or ligand that has taken up a hydrogen. PhEt is ethylbenzene.", "series": [{"series": "Selective deposition: Mo(PhEt)₂ [bis(ethylbenzene)molybdenum] on each surface", "what_changes": "the surface"}, {"series": "Selective deposition: each precursor on amorphous SiO₂ with 4.1 OH per nm²", "what_changes": "the precursor"}], "method": {"slab": "The slab was cut from a glass that the learned potential PET-MAD-S 1.6 quenched from the melt, and that r²SCAN+rVV10 relaxed to zero stress. Its lower part is held, and the cut bonds there are capped with H or OH. That potential chose which silanols to condense, and annealed the top, and r²SCAN+rVV10 then chose among several forms. For this record DFT relaxed all but the 34 held atoms of the slab's 101 (Si₂₉H₁₂O₆₀), in a periodic cell of 12.05 by 12.04 Å at 91° (1.45 nm²) that is 32.5 Å high.", "dft": "Plane-wave PAW DFT, with a cutoff of 540 eV (around which the plane waves fade out), the Γ point alone, Gaussian smearing of 0.01 eV and a dipole correction. Each gas is one molecule in a box, at the same cutoff. Structures were converged on r²SCAN+rVV10's own forces, to 0.03 eV/Å unless a doubt says otherwise, by our optimiser, in which a learned potential only chooses the next point. Each energy is then a single point with a search for lower electronic states, magnetic ones included. The values in HSE06-D3(BJ), optB88-vdW, rev-vdW-DF2 and ωB97M-V are such single points on r²SCAN+rVV10's structures, and not those methods' own minima or saddles. ωB97M-V was run only where r²SCAN+rVV10 gives the slab a gap of over 1.2 eV in all the states concerned.", "search_for_poses": "Poses of the whole molecule were proposed by the learned potential PET-MAD-S 1.6.0 and another learned potential, from 240 starts and by brief heating. DFT relaxed 7 of the lowest. The bound state is the lowest that stayed whole, of those and of the reactions' own starts, and a lower one may exist.", "search_for_reactions": "The sorts of reaction were chosen by rule, from the molecule's groups and the face's sites. Each was searched with the potential PET-MAD (PET-MAD-S 1.6, learned from r²SCAN without spin), with D3(BJ) added, from many docked starts at a few sites of each kind and from the lowest poses, by climbing from half-made bonds and by driving them. A second search with a learned potential proposed further paths. DFT followed the likeliest paths of the likeliest sorts, going by their tops and by how firmly their products are held. A product is its own path's, where one was joined, and a lower one may lie at another site. No barrier was searched for between the gas, the bound state and a path's own start. A lower path, or another reaction altogether, may exist.", "warnings": "The optimiser's points go through the program's interface for dynamics, which can warn of a trajectory's energy whenever the search jumps to an unrelated structure. A real change of electronic state at a given structure shows against its single point, and is then listed as a doubt.", "states": "All of these are r²SCAN+rVV10's, unless a key names another method. An atom's number is its place in the cell, and a bonded neighbour is any atom within about 1.3 times the sum of the covalent radii, which at a saddle can be a mere contact. An imaginary wavenumber is from DFT's curvature along a direction that the optimiser's model gave, so its size is a lower limit. A slab's gap and edges are those of the whole thin slab at its k-points, surface states and underside included, so they aren't the material's own. Where a molecule has no bound empty level, its LUMO is a state of its box. The dipole is the whole cell's, and is positive where its positive end is on top. Lists of vibrations hold the other atoms still, and so can give a smaller imaginary one. Positions are those of the molecule and the atoms that hold it, with the vacuum along +z."}, "known_errors": ["This method's transition states missed our check against measurements: r²SCAN+rVV10 put 18 of 19, mostly of small molecules on silicon and metals, lower against the gas than experiments do, and was off by 0.38 eV on average (76% of their mean size, or 3.7 decades in a rate at 250 °C), and rev-vdW-DF2 by 0.30 eV (59%). A second check judged r²SCAN+rVV10's mean errors by pass marks that we fixed beforehand. Its measurements are mostly of small molecules, and its desorptions mostly of weakly bound ones, near 200 K. The 55 free-energy barriers to desorption from metals were 22% off, mostly too high, which passes, but is no better than guessing one value for all (rev-vdW-DF2 was 30% off, mostly too low, and misses). Without Au and Ag r²SCAN+rVV10's error is 32%, which would miss. The 31 on bare oxides and graphite were 18% off, which passes (rev-vdW-DF2 was 29% off, and misses). The 20 prefactors of desorption were 1.5 decades off, mostly too high, which only just passes, but is no better than guessing one value for all. The 16 free-energy barriers to a first reaction on metals were 26% off, mostly too low, which misses (rev-vdW-DF2 was 26% off, mostly too low, and misses). The 14 free-energy barriers to a layer's decomposition on metals were 51% off, mostly too high, which misses, and is no better than guessing one value for all (rev-vdW-DF2 was 50% off, and misses). The worst was four times too high, in a perfect layer that left its fragments no free site, and 3 more layers gave no value. The 10 chances that a precursor reacts at a collision were 4.2 decades off, too high in 8, which misses, and is no better than guessing one value for all (rev-vdW-DF2 was 4.0 decades off, too high in 8, and misses). About half of those references are our estimates from the dose that saturates a face, whereas the calculation is for its best site. The 12 chances that H₂ or CH₄ reacts at a collision with a metal were 1.6 decades off, too high in 12, which passes (rev-vdW-DF2 was 1.0 decades off, too high in 10, and passes). The 43 full layers' densities were 27% off, which misses. On metals the outcome was right for 42 of 43 molecules that react on heating, and 18 of 27 that leave whole, which misses. Another 5 of its slowest cases hadn't ended. No rate was checked for a precursor of Mo, Ru or Hf, on a native oxide, or for any precursor on a layer.", "In r²SCAN+rVV10, 39 bound states moved by 0.02 eV on average (1% of the binding), and by 0.2 eV at most. The tops of 34 fastest reactions moved by 0.11 eV (11% of the barrier): four were lower by 0.1 to 0.5 eV, and three were higher, the worst by 0.8 and 1.2 eV. Once a slower reaction's top fell by 0.5 eV, which made it the fastest. Both searches share their potentials and their rules for sites, so they can miss the same path.", "Outside the rates, energies are electronic ones, extrapolated to no smearing, with no zero-point, thermal or entropy terms and no spin–orbit coupling. They hold for this slab and coverage, and the slab's size wasn't varied for this case.", "The face is one ideal slab, without steps, defects or impurities other than any that its description names, and it carries one such molecule in each cell.", "These are calculated steps on ideal slabs, and no forecast of whether or where a film grows, even where the methods agree. A rule that we built on such steps called 22 of 50 published cases of selective deposition rightly (44%), where always saying “no selectivity” gets 25.", "The SiO₂ slab isn't in its lowest form. The values here count from the slab as it was prepared, unless they say otherwise."], "doubts": ["This is one patch of 1.5 nm² of one glass, whose sites differ from each other and from other patches'. It has strained small rings, and hollows about 5 Å deep."], "binding": {"value": {"quantity": "adsorption energy, which is negative where it binds. With its sign turned it's the barrier to desorption, if none lies in the way of adsorption", "eV": {"r²SCAN+rVV10": -1.25, "HSE06-D3(BJ)": -1.32, "optB88-vdW": -1.46, "rev-vdW-DF2": -1.07, "ωB97M-V": -1.36}, "agreement": "The slab's 5 methods with dispersion agree on the sign, and span 0.39 eV, or 31% of r²SCAN+rVV10's value."}, "relaxed_poses_above_the_lowest_in_r²SCAN+rVV10_eV": "0.00, 0.08, 0.09, 0.18, 0.25, 1.54, 1.60. These are the relaxations' own energies, before any search for a lower magnetic state.", "held_by": "no bond or hydrogen bond, going by distances", "shortest_distances_Å": {"its Mo to the face's H": 2.83}, "states": {"the surface alone": {"bonded_neighbours_Å": {"H93": "O92 0.96", "H101": "O100 0.96"}, "bader_charges_e": {"H93": 0.61, "H101": 0.62}, "gap_eV": {"r²SCAN+rVV10": 6.22, "HSE06-D3(BJ)": 7.34}, "band_edges_from_the_vacuum_eV": {"r²SCAN+rVV10": {"highest_filled": -8.15, "lowest_empty": -1.93}, "HSE06-D3(BJ)": {"highest_filled": -9.09, "lowest_empty": -1.75}}, "dipole_e_Å": -0.49}, "the free molecule": {"bonded_neighbours_Å": {"Mo102": "12 C at 2.27 to 2.28"}, "bader_charges_e": {"Mo102": 1.01}, "homo_lumo_gap_eV": {"r²SCAN+rVV10": 1.87, "HSE06-D3(BJ)": 2.75}}, "the bound molecule": {"bonded_neighbours_Å": {"H93": "O92 0.97", "H101": "O100 0.98", "Mo102": "12 C at 2.26 to 2.31"}, "bader_charges_e": {"H93": 0.61, "H101": 0.62, "Mo102": 0.96, "sum over the atoms from the gas": 0.12}, "gap_eV": {"r²SCAN+rVV10": 2.03, "HSE06-D3(BJ)": 2.8}, "dipole_e_Å": -0.25}}, "vibrations": {"method": "r²SCAN+rVV10, harmonic, with imaginary wavenumbers written as negative", "moving_atoms": "C16H20Mo", "zero_point_energy_less_the_reactants_eV": 0.07, "wavenumbers_per_cm": [3179, 3176, 3172, 3167, 3166, 3163, 3158, 3152, 3150, 3139, 3133, 3101, 3100, 3098, 3058, 3055, 3026, 3022, 3015, 3007, 1550, 1530, 1510, 1500, 1498, 1490, 1485, 1482, 1478, 1472, 1466, 1464, 1435, 1429, 1423, 1407, 1395, 1394, 1337, 1330, 1328, 1319, 1264, 1252, 1216, 1212, 1164, 1156, 1152, 1140, 1095, 1087, 1073, 1067, 1027, 1024, 1023, 1015, 1004, 999, 970, 969, 952, 936, 929, 912, 896, 869, 866, 856, 833, 820, 794, 788, 779, 765, 676, 671, 645, 614, 590, 566, 506, 474, 468, 441, 432, 396, 381, 360, 352, 346, 334, 325, 255, 245, 235, 218, 185, 150, 131, 118, 86, 70, 65, 63, 49, 40, 30, 24, 17]}, "positions_Å": "O92 -0.92 0.74 15.86; H93 -0.48 1.52 16.22; O100 -0.92 5.24 15.86; H101 -0.17 4.73 16.22; Mo102 1.65 2.97 17.49; C103 1.89 6.21 20.95; C104 2.26 5.64 19.58; C105 1.54 4.36 19.30; C106 2.08 3.11 19.71; C107 1.38 1.90 19.48; C108 0.12 1.92 18.83; C109 -0.44 3.16 18.43; C110 0.27 4.37 18.68; H111 2.43 7.14 21.15; H112 0.82 6.42 21.01; H113 2.13 5.51 21.75; H114 3.34 5.47 19.54; H115 2.03 6.37 18.80; H116 3.06 3.08 20.17; H117 1.82 0.96 19.78; H118 -0.41 1.00 18.64; H119 -1.42 3.19 17.97; H120 -0.18 5.32 18.39; C121 4.73 5.58 14.96; C122 3.99 5.34 16.28; C123 3.28 4.02 16.23; C124 3.83 2.84 16.77; C125 3.21 1.59 16.55; C126 2.03 1.50 15.77; C127 1.47 2.68 15.22; C128 2.09 3.93 15.47; H129 5.18 6.57 14.94; H130 5.53 4.83 14.83; H131 4.05 5.48 14.12; H132 3.26 6.14 16.44; H133 4.69 5.37 17.12; H134 4.74 2.89 17.36; H135 3.64 0.69 16.97; H136 1.56 0.55 15.61; H137 0.58 2.63 14.60; H138 1.69 4.84 15.04"}, "reactions": [{"sort": "addition of the face's O–H to its PhEt ligand and its Mo", "equation": "O–H* + Mo(PhEt)₂ → O–Mo(PhEt)(PhEt·H)*", "outcome": "All the structures that it had calculated, on any proposed path, were then linked to their near neighbours. The top that is given is the highest structure on the lowest such chain from the whole molecule to a product of this sort, perhaps at another site. That product lies at about -1.1 eV in r²SCAN+rVV10, but the products that are given are the first search's. Any doubts or notes on a saddle or a path are the first search's. The product has a lower form, which a learned potential found and DFT relaxed, and the way to it wasn't calculated. The reaction energy is that form's.", "doubts": ["Its top is the highest structure on the lowest way through all that DFT's search calculated, and may be no true saddle."], "values": [{"quantity": "barrier, from the bound molecule to the approximate top", "eV": {"r²SCAN+rVV10": 1.15, "HSE06-D3(BJ)": 1.23, "optB88-vdW": 0.96, "rev-vdW-DF2": 1.02}, "agreement": "The slab's 4 methods with dispersion span 0.27 eV, or 23% of r²SCAN+rVV10's value."}, {"quantity": "energy of the approximate top, from the reactants apart", "eV": {"r²SCAN+rVV10": -0.1, "HSE06-D3(BJ)": -0.09, "optB88-vdW": -0.5, "rev-vdW-DF2": -0.05}, "agreement": "The slab's 4 methods with dispersion agree on the sign, and span 0.45 eV, about a value near zero."}, {"quantity": "reaction energy with all the products on the surface, from the reactants apart", "eV": {"r²SCAN+rVV10": -1.13, "HSE06-D3(BJ)": -1.05, "optB88-vdW": -1.49, "rev-vdW-DF2": -1.01}, "agreement": "The slab's 4 methods with dispersion agree on the sign, and span 0.48 eV, or 42% of r²SCAN+rVV10's value."}], "notes": ["Where two minima follow each other on the path, the saddle between them wasn't located. They can differ in conformation or in bonding."], "states": [{"state": "the approximate top", "lengths_Å": {"H99–C109": 1.13, "Mo102–O98": 3.33, "O98–H99": 2.18, "Mo102–C109": 2.52}, "bonded_neighbours_Å": {"O98": "Si74 1.57", "H99": "C109 1.13", "Mo102": "12 C at 2.23 to 2.52", "C109": "H119 1.11, H99 1.13, C108 1.49, C110 1.49, Mo102 2.52"}, "bader_charges_e": {"O98": -1.56, "H99": 0.06, "Mo102": 1.23, "C109": -0.01}, "gap_eV": {"r²SCAN+rVV10": 1.22, "HSE06-D3(BJ)": 2.14}, "dipole_e_Å": 0.26}, {"state": "the settled product", "bonded_neighbours_Å": {"O96": "H99 1.02, Si72 1.60", "H97": "C107 1.09", "O98": "Si74 1.58, Mo102 2.22", "H99": "O96 1.02", "Mo102": "O98 2.22, 11 C at 2.26 to 2.40", "C107": "H97 1.09, H117 1.10, C108 1.50, C106 1.50"}, "bader_charges_e": {"O96": -1.53, "H97": 0.01, "O98": -1.53, "H99": 0.67, "Mo102": 1.38, "C107": 0.1}, "gap_eV": {"r²SCAN+rVV10": 2.26, "HSE06-D3(BJ)": 3.13}, "dipole_e_Å": 0.01}], "vibrations_at_its_top": {"method": "r²SCAN+rVV10, harmonic, with imaginary wavenumbers written as negative", "moving_atoms": "C16H21MoO", "zero_point_energy_less_the_reactants_eV": 0.04, "wavenumbers_per_cm": [3204, 3193, 3190, 3175, 3172, 3167, 3165, 3155, 3147, 3116, 3113, 3104, 3093, 3073, 3059, 3027, 3021, 3013, 2994, 2911, 2689, 1573, 1532, 1525, 1506, 1500, 1492, 1490, 1487, 1478, 1470, 1469, 1458, 1431, 1427, 1423, 1401, 1399, 1396, 1359, 1340, 1333, 1323, 1317, 1276, 1270, 1211, 1203, 1172, 1164, 1162, 1156, 1106, 1100, 1096, 1083, 1074, 1039, 1020, 1012, 1003, 991, 982, 976, 966, 962, 951, 940, 907, 905, 880, 869, 864, 857, 826, 809, 800, 782, 768, 751, 662, 652, 628, 595, 545, 513, 501, 468, 443, 426, 414, 398, 366, 360, 353, 323, 306, 297, 283, 264, 246, 234, 224, 200, 165, 130, 113, 89, 77, 74, 55, 49, 40, 39, 30, 28, -269]}, "positions_Å": {"the approximate top": "Si74 7.38 1.95 14.88; O98 7.33 2.96 16.08; H99 5.74 4.20 15.25; Mo102 4.17 3.44 17.03; C103 2.70 7.90 17.84; C104 3.27 6.53 18.22; C105 3.43 5.64 17.02; C106 2.39 4.72 16.66; C107 2.53 3.92 15.49; C108 3.71 3.90 14.78; C109 4.83 4.84 15.05; C110 4.61 5.63 16.29; H111 2.62 8.54 18.72; H112 3.34 8.40 17.11; H113 1.71 7.80 17.40; H114 2.61 6.04 18.94; H115 4.25 6.65 18.69; H116 1.45 4.73 17.20; H117 1.72 3.24 15.22; H118 3.83 3.19 13.98; H119 5.17 5.43 14.18; H120 5.44 6.24 16.64; C121 7.07 4.72 19.13; C122 6.82 3.23 19.27; C123 5.47 2.76 18.81; C124 4.27 3.35 19.29; C125 3.02 2.81 18.88; C126 2.93 1.80 17.89; C127 4.12 1.18 17.42; C128 5.35 1.64 17.93; H129 8.03 4.99 19.56; H130 7.08 5.00 18.07; H131 6.30 5.31 19.63; H132 6.94 2.93 20.32; H133 7.57 2.68 18.70; H134 4.30 4.16 20.01; H135 2.11 3.30 19.21; H136 1.96 1.46 17.53; H137 4.09 0.35 16.73; H138 6.26 1.25 17.51", "the settled product": "Si74 7.28 2.01 14.85; O96 8.55 4.97 15.53; H97 8.00 3.13 18.13; O98 6.97 3.06 15.99; H99 7.85 4.25 15.72; Mo102 5.08 3.91 16.78; C103 5.63 7.56 19.76; C104 5.27 6.88 18.44; C105 5.52 5.41 18.51; C106 6.77 4.86 18.20; C107 7.19 3.52 18.74; C108 5.99 2.63 18.60; C109 4.72 3.10 18.91; C110 4.48 4.51 18.89; H111 5.44 8.63 19.71; H112 5.05 7.15 20.59; H113 6.69 7.41 19.99; H114 5.86 7.31 17.62; H115 4.21 7.07 18.21; H116 7.52 5.53 17.79; H117 7.56 3.58 19.78; H118 6.13 1.57 18.46; H119 3.89 2.43 19.07; H120 3.51 4.90 19.14; C121 1.94 1.33 17.37; C122 1.82 2.84 17.27; C123 2.86 3.50 16.41; C124 3.03 4.92 16.45; C125 4.02 5.60 15.70; C126 4.72 4.87 14.71; C127 4.43 3.49 14.55; C128 3.58 2.78 15.41; H129 1.24 0.94 18.12; H130 1.70 0.84 16.43; H131 2.95 1.03 17.66; H132 1.85 3.30 18.27; H133 0.85 3.12 16.85; H134 2.48 5.47 17.20; H135 4.17 6.66 15.80; H136 5.45 5.35 14.08; H137 4.99 2.94 13.82; H138 3.43 1.72 15.27"}}, {"sort": "loss of its PhEt to the gas", "equation": "Mo(PhEt)₂ → Mo(PhEt)* + PhEt", "outcome": "DFT joined no sound path from the reactants to the product. Nor did it find a saddle near the proposed top.", "doubts": ["Some of these results are doubtful; see the notes after them."], "values": [{"quantity": "barrier, from the bound molecule to the constrained top", "eV": {"HSE06-D3(BJ)": 2.49, "optB88-vdW": 2.26, "rev-vdW-DF2": 2.29, "ωB97M-V": 2.76}}, {"quantity": "energy of the constrained top, from the reactants apart", "eV": {"HSE06-D3(BJ)": 1.17, "optB88-vdW": 0.81, "rev-vdW-DF2": 1.22, "ωB97M-V": 1.41}}, {"quantity": "reaction energy with the by-product in the gas, from the reactants apart", "eV": {"r²SCAN+rVV10": 1.58, "HSE06-D3(BJ)": 1.51, "optB88-vdW": 1.31, "rev-vdW-DF2": 1.64, "ωB97M-V": 1.57}, "agreement": "The slab's 5 methods with dispersion agree on the sign, and span 0.33 eV, or 21% of r²SCAN+rVV10's value."}], "states": [{"state": "the constrained top", "lengths_Å": {"Mo102–O100": 2.21, "Mo102–C105": 2.51, "Mo102–C106": 2.91, "Mo102–C107": 3.12, "Mo102–C108": 2.92, "Mo102–C109": 2.38, "Mo102–C110": 2.18}, "bonded_neighbours_Å": {"O100": "H101 1.03, Si79 1.64, Mo102 2.21", "Mo102": "9 C at 2.18 to 2.51, O100 2.21", "C105": "C106 1.41, C110 1.43, C104 1.50, Mo102 2.51", "C106": "H116 1.08, C107 1.40, C105 1.41", "C107": "H117 1.08, C108 1.38, C106 1.40", "C108": "H118 1.09, C107 1.38, C109 1.43", "C109": "H119 1.08, C110 1.43, C108 1.43, Mo102 2.38", "C110": "H120 1.09, C105 1.43, C109 1.43, Mo102 2.18"}, "bader_charges_e": {"O100": -1.47, "Mo102": 1.21, "C105": -0.08, "C106": -0.07, "C107": -0.05, "C108": -0.17, "C109": -0.16, "C110": -0.14}, "gap_eV": {"r²SCAN+rVV10": 1.52, "HSE06-D3(BJ)": 2.15}, "dipole_e_Å": -0.46}, {"state": "the surface after the step", "is": "a minimum", "lengths_Å": {"Mo102–O100": 2.46}, "bonded_neighbours_Å": {"O100": "H101 0.96, Si79 1.64, Mo102 2.46", "Mo102": "C106 2.15, C107 2.16, C108 2.17, C110 2.18, C109 2.18, C105 2.19, O56 2.41, O100 2.46, O89 2.49, Si62 2.59"}, "bader_charges_e": {"O100": -1.45, "Mo102": 1.03}, "gap_eV": {"r²SCAN+rVV10": 2.12, "HSE06-D3(BJ)": 2.86}, "band_edges_from_the_vacuum_eV": {"r²SCAN+rVV10": {"highest_filled": -4.02, "lowest_empty": -1.9}, "HSE06-D3(BJ)": {"highest_filled": -4.53, "lowest_empty": -1.67}}, "dipole_e_Å": -0.38, "other_bonds_since_the_reactants": "O56–Mo102, Si62–Mo102 and O89–Mo102 formed"}], "notes_on_the_results": {"doubts": ["Its top is no saddle, but a structure on the way that stands in for one, so it's rough."]}}], "rates": {"about": "Rates are by transition-state theory, from each named method's energies on r²SCAN+rVV10's structures, with a value for each temperature. The spread is the range of the methods' logarithms. rev-vdW-DF2 and optB88-vdW are close kin, so their agreement shows little. Gases are ideal, with their translation, rigid rotation, symmetry number and spin. Calculated vibrations are r²SCAN+rVV10's harmonic ones, of the whole molecule and of the surface's light atoms that it engages. A small imaginary one counts as real, and any under 50 cm⁻¹ is raised to that. Estimated vibrations come from a rule of ours, which turns a gas's rigid motions into soft vibrations and is fitted to calculated ones, so their prefactors are only typical ones. On 919 calculated states, most of them outside that fit, it misses the free energy's thermal part by 12% on average (about 13-fold in a rate at 280 °C), and by far more with bulky ligands, so it's shifted to match a like calculated state where there is one. Every site is taken to cover 0.2 nm², to match the calculated one, to ignore its neighbours and to trap each molecule that strikes it while it's empty. Desorption follows from that by detailed balance. “At once” marks a constant over kT/h, about 10¹³ s⁻¹, where this theory fails and no spread is given. A reaction's rate is how fast an unreacted site is converted for good, if that were its only reaction. A product can fall back until its by-product leaves, or until a further step uses it up, which is assumed to take a second. Only the time that a site spends unreacted is counted, so a rate can exceed that step's. The rate includes the wait for a molecule, so it can't exceed the collisions, and methods that all reach that limit may still differ on the barrier. Tunnelling, other conformers and a weakly bound molecule's free gliding are left out, so the spread isn't the whole error. These are single steps on an ideal face, and not rates of growth.", "celsius": [150, 250, 350, 450], "gas_pressure_Pa": 10, "log10_collisions_with_a_site_per_second": [4.2, 4.1, 4.1, 4.0], "the_whole_molecule": {"vibrations": "calculated", "entropy_of_adsorption_J_per_mol_K_at_250_C_and_1_bar": -202, "desorption": {"log10_prefactor_per_second_at_250_C": 18.4, "arrhenius_activation_energy_eV_at_250_C": {"r²SCAN+rVV10": 1.1, "rev-vdW-DF2": 0.93, "optB88-vdW": 1.31, "HSE06-D3(BJ)": 1.18, "ωB97M-V": 1.21}, "log10_rate_constant_per_second": {"r²SCAN+rVV10": [5.3, 7.8, 9.5, 10.7], "rev-vdW-DF2": [7.4, 9.5, 10.9, 11.9], "optB88-vdW": [2.8, 5.8, 7.8, 9.3], "HSE06-D3(BJ)": [4.4, 7.1, 8.9, 10.2], "ωB97M-V": [4.0, 6.8, 8.6, 10.0], "spread": [4.6, 3.7, 3.1, 2.6]}}, "log10_share_of_sites_taken_if_it_did_not_react": {"r²SCAN+rVV10": [-1.2, -3.7, -5.4, -6.7], "rev-vdW-DF2": [-3.2, -5.4, -6.8, -7.9], "optB88-vdW": [0.0, -1.7, -3.7, -5.2], "HSE06-D3(BJ)": [-0.4, -3.0, -4.8, -6.1], "ωB97M-V": [-0.2, -2.7, -4.6, -5.9], "spread": [3.2, 3.7, 3.1, 2.7]}}, "reactions": [{"equation": "O–H* + Mo(PhEt)₂ → O–Mo(PhEt)(PhEt·H)*", "note": "An approximate top stands in for its transition state, so its rate is rough. By r²SCAN+rVV10 at 150 °C its product mostly falls back, so its rate rests on the assumed further step, and would be higher if that is quicker.", "vibrations": "calculated", "over_its_transition_state_from_the_bound_molecule": {"log10_prefactor_per_second_at_250_C": 12.7, "arrhenius_activation_energy_eV_at_250_C": {"r²SCAN+rVV10": 1.12, "rev-vdW-DF2": 1.0, "optB88-vdW": 0.93, "HSE06-D3(BJ)": 1.21}, "log10_rate_constant_per_second": {"r²SCAN+rVV10": [-0.6, 1.9, 3.7, 4.9], "rev-vdW-DF2": [0.8, 3.1, 4.7, 5.8], "optB88-vdW": [1.7, 5.2], "HSE06-D3(BJ)": [-1.6, 3.0, 4.3]}}, "log10_reverse_rate_constant_per_second": {"r²SCAN+rVV10": [1.5, 5.5, 6.6], "rev-vdW-DF2": [2.3, 4.5, 6.0, 7.1], "optB88-vdW": [2.0, 4.3, 5.8, 7.0], "HSE06-D3(BJ)": [2.4, 4.6, 6.1, 7.1]}, "log10_rate_of_first_reaching_its_product_per_site_per_second": {"r²SCAN+rVV10": [-1.8, -1.8, -1.8, -1.8], "rev-vdW-DF2": [-2.4, -2.3, -2.2, -2.1], "optB88-vdW": [1.6, 2.1, 1.5], "HSE06-D3(BJ)": [-2.0, -1.8, -1.8, -1.8]}, "log10_rate_per_site_per_second_if_it_were_the_only_reaction": {"r²SCAN+rVV10": [-3.3, -5.6, -7.2, -8.4], "rev-vdW-DF2": [-4.7, -6.8, -8.2, -9.2], "optB88-vdW": [-0.4, -2.2, -4.4, -5.9], "HSE06-D3(BJ)": [-4.4, -6.4, -7.9, -8.9], "spread": [4.3, 4.6, 3.3]}}, {"equation": "Mo(PhEt)₂ → Mo(PhEt)* + PhEt", "note": "A constrained structure stands in for its transition state, so its rate is rough.", "vibrations": "calculated and estimated", "over_its_transition_state_from_the_bound_molecule": {"log10_prefactor_per_second_at_250_C": 12.2, "log10_rate_constant_per_second": {"rev-vdW-DF2": [-14.3, -9.3, -5.8, -3.3], "optB88-vdW": [-14.0, -9.0, -5.6, -3.2], "HSE06-D3(BJ)": [-16.8, -11.2, -7.5, -4.8], "ωB97M-V": [-20.0, -13.8, -9.7, -6.6]}}, "log10_rate_per_site_per_second_if_it_were_the_only_reaction": {"rev-vdW-DF2": [-17.5, -14.6, -12.7, -11.2], "optB88-vdW": [-14.1, -10.7, -9.4, -8.4], "HSE06-D3(BJ)": [-17.2, -14.2, -12.3, -10.9], "ωB97M-V": [-20.2, -16.5, -14.2, -12.6]}}]}, "run_times": ["placing of the adsorbate's starts, by geometry alone: 7 s on 4 vCPUs (Intel Xeon).", "relaxations with a learned potential, and not DFT, 2 runs (138 atoms): 3 to 62 s each on one shared H100.", "anneals by molecular dynamics, and relaxations with a learned potential, and not DFT, 4 runs (120 to 138 atoms): 21 to 40 s each on one shared H100.", "search for poses with the learned potential PET-MAD-S 1.6.0 and D3 (138 atoms): 2,710 s on 16 vCPUs (AMD EPYC).", "r²SCAN+rVV10 relaxation, with the learned potential PET-MAD choosing the steps, 14 runs (101 to 138 atoms): 36 to 383 s each on 16 vCPUs (AMD EPYC, Intel Xeon).", "r²SCAN+rVV10 single point, with a search for lower electronic states, 21 runs (101 to 138 atoms): 39 to 499 s each on 16 vCPUs (AMD EPYC, Intel Xeon).", "r²SCAN+rVV10 relaxation of a molecule in the DFT code, with the learned potential PET-MAD choosing the steps, 2 runs (37 atoms): 103 to 442 s each on 16 vCPUs (AMD EPYC).", "r²SCAN+rVV10 single point of a molecule in the DFT code, with a search for lower electronic states (37 atoms): 60 s on 16 vCPUs (AMD EPYC).", "search for the step's paths with the learned potential PET-MAD and D3(BJ), 2 runs (138 atoms): 5,736 to 6,818 s each on 16 vCPUs (Intel Xeon).", "first guesses at the step's saddles with the learned potential PET-MAD and D3(BJ), 2 runs (138 atoms): 398 to 794 s each on 16 vCPUs (AMD EPYC, Intel Xeon).", "searches for saddles and their ends with a learned potential, and not DFT, 6 runs (138 atoms): 38 to 492 s each on one shared H100.", "turning groups about their bonds, with no energies, 2 runs: 2 s each on 4 vCPUs (AMD EPYC).", "checks of the proposed structures with the learned potential PET-MAD and D3(BJ), 2 runs (138 atoms): 536 to 980 s each on 8 vCPUs (AMD EPYC).", "r²SCAN+rVV10 search for saddles and their ends in the DFT code, with the learned potential PET-MAD choosing the steps, 2 runs (138 atoms): 6,334 to 8,880 s each on 16 vCPUs (AMD EPYC).", "search for the lowest product with the learned potential PET-MAD and D3(BJ) (138 atoms): 701 s on 16 vCPUs (AMD EPYC).", "r²SCAN+rVV10 relaxation of a molecule in the DFT code, with the learned potential PET-MAD choosing the steps (18 atoms): 50 s on 8 vCPUs (AMD EPYC).", "r²SCAN+rVV10 single point of a molecule in the DFT code, with a search for lower electronic states (18 atoms): 58 s on 8 vCPUs (AMD EPYC).", "r²SCAN+rVV10 search near a path's top in the DFT code, with the learned potential PET-MAD choosing the steps (138 atoms): 219 s on 16 vCPUs (AMD EPYC).", "rev-vdW-DF2 single point, with a search for lower electronic states, 5 runs (101 to 138 atoms): 30 to 79 s each on 16 vCPUs (AMD EPYC).", "optB88-vdW single point, with a search for lower electronic states, 5 runs (101 to 138 atoms): 29 to 83 s each on 16 vCPUs (AMD EPYC).", "HSE06-D3(BJ) single point, with a search for lower electronic states, 4 runs (101 to 138 atoms): 13 to 19 s each on one H200.", "ωB97M-V single point, with a search for lower electronic states, 2 runs (101 to 138 atoms): 31 to 38 s each on one H200.", "rev-vdW-DF2 single point of a molecule in the DFT code, with a search for lower electronic states (37 atoms): 53 s on 16 vCPUs (AMD EPYC).", "optB88-vdW single point of a molecule in the DFT code, with a search for lower electronic states (37 atoms): 33 s on 16 vCPUs (AMD EPYC).", "HSE06-D3(BJ) single point of a molecule in the DFT code, with a search for lower electronic states (37 atoms): 13 s on one H200.", "ωB97M-V single point of a molecule in the DFT code, with a search for lower electronic states (37 atoms): 24 s on one H200.", "rev-vdW-DF2 single point of a molecule in the DFT code, with a search for lower electronic states (18 atoms): 43 s on 8 vCPUs (AMD EPYC).", "optB88-vdW single point of a molecule in the DFT code, with a search for lower electronic states (18 atoms): 40 s on 8 vCPUs (AMD EPYC).", "HSE06-D3(BJ) single point of a molecule in the DFT code, with a search for lower electronic states (18 atoms): 42 s on 8 vCPUs (AMD EPYC).", "ωB97M-V single point of a molecule in the DFT code, with a search for lower electronic states (18 atoms): 129 s on 8 vCPUs (AMD EPYC).", "ωB97M-V single point, with a search for lower electronic states, 4 runs (120 to 138 atoms): 31 to 68 s each on one H100.", "r²SCAN+rVV10 search for saddles and their ends in the DFT code, with the learned potential PET-MAD choosing the steps, 3 runs (138 atoms): 417 to 2,047 s each on one H200.", "rev-vdW-DF2 single points on 5 structures in the DFT code, with a search for lower electronic states, 2 runs (138 atoms): 342 to 357 s each on 16 vCPUs (AMD EPYC).", "optB88-vdW single points on 5 structures in the DFT code, with a search for lower electronic states, 2 runs (138 atoms): 361 to 423 s each on 16 vCPUs (AMD EPYC).", "HSE06-D3(BJ) single points on 5 structures in the DFT code, with a search for lower electronic states, 2 runs (138 atoms): 86 to 102 s each on one H200.", "ωB97M-V single points on 5 structures in the DFT code, with a search for lower electronic states (138 atoms): 207 s on one H200.", "r²SCAN+rVV10 force constants by finite differences in the DFT code, 16 runs (37 to 138 atoms): 111 to 2,213 s each on 16 vCPUs (AMD EPYC, Intel Xeon).", "HSE06-D3(BJ) single point, with a search for lower electronic states, 2 runs (138 atoms): 18 to 33 s each on one H100.", "single points of a molecule or a capped cluster in HSE06-D3(BJ), ωB97M-V, r²SCAN+rVV10, in a triple-zeta basis, in the DFT code, 2 runs (12 to 37 atoms): 9 to 104 s each on 8 vCPUs (AMD EPYC).", "single points of a molecule or a capped cluster in HSE06-D3(BJ), ωB97M-V, r²SCAN+rVV10, in a triple-zeta basis, in the DFT code, 5 runs (49 atoms): 105 to 195 s each on 16 vCPUs (AMD EPYC).", "r²SCAN+rVV10 force constants by finite differences in the DFT code (18 atoms): 1,017 s on 8 vCPUs (Intel Xeon).", "r²SCAN+rVV10 single point, with a search for lower electronic states, 2 runs (101 to 138 atoms): 39 to 89 s each on 32 vCPUs (AMD EPYC).", "r²SCAN+rVV10 relaxation, with the learned potential PET-MAD choosing the steps (101 atoms): 43 s on 32 vCPUs (AMD EPYC).", "r²SCAN+rVV10 force constants by finite differences in the DFT code, 3 runs (138 atoms): 680 to 2,103 s each on 32 vCPUs (AMD EPYC, Intel Xeon).", "rev-vdW-DF2 single point, with a search for lower electronic states (138 atoms): 81 s on 32 vCPUs (AMD EPYC).", "optB88-vdW single point, with a search for lower electronic states (138 atoms): 45 s on 32 vCPUs (AMD EPYC)."]}